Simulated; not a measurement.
{"formula": "Ba2B4Se13", "space_group": "P2_1/c", "property": "point defect", "of": {"defect": "As on Se's site", "site": ["Se", "4e", 0.0395, 0.1501, 0.8381]}, "method": {"name": "r²SCAN supercell at one k-point, searched from several starting structures in PBEsol, corrected for its size, and set against HSE06's band edges", "program": "VASP 6.6.1, with our DFT code for the band edges and the permittivity, and pydefect 0.10.1 for the correction", "known_error": "Twenty-four acceptors' levels were 0.26 eV from measured ones on average, and mostly too deep; formation energies were 0.5 eV off for Schottky and Frenkel pairs, nearly all in halides, and a like calculation of neutral oxygen vacancies was 0.8 eV off."}, "notes": ["The remaining notes are on the crystal's structure and ground state.", "The gap in r²SCAN is typically 20 to 30% too narrow, by our tests."], "caution": "Some of these results are doubtful; see the notes after them.", "values": {"host_band_gap_eV": 2.25, "stable_charges": [1, 0, -1], "transition_levels": [{"charges": "+1/0", "above_valence_band_eV": 0.29, "below_conduction_band_eV": 1.96}, {"charges": "0/-1", "above_valence_band_eV": 0.73, "below_conduction_band_eV": 1.52}], "formation_energy_with_fermi_level_at_valence_band_top_eV": {"+1": 1.06, "0": 1.35, "-1": 2.08}, "formation_energy_with_fermi_level_in_mid_gap_eV": 0.96, "growth_for_these_energies": {"favours_the_defect": "most", "chemical_potentials_from_elements_at_0_K_eV": {"As": -0.27, "Se": -0.11}, "in_equilibrium_with": ["solid BSe from our own calculations", "solid BSe₂ from the Materials Project", "solid Ba₂As₂Se₅ from the Materials Project"]}, "unpaired_electrons": {"+1": 0, "0": 1, "-1": 0}, "capture_of_a_carrier": {"charge_before": 0, "captures": "electron", "zero_phonon_line_eV": 1.52, "relaxation_energy_eV": 0.62, "mean_phonon_energy_meV": 23, "huang_rhys_factor": null, "classical_barrier_to_nonradiative_capture_eV": 0.32, "emission_peak_if_radiative_eV": 0.9, "emission_width_at_300_K_eV": 0.44}}, "structure": {"cell": {"a": 12.89, "b": 11.791, "c": 13.103, "beta": 103.54}, "sites": [["Ba", "4e", 0.1028, 0.1008, 0.2197], ["Ba", "4e", 0.3624, 0.5909, 0.1081], ["B", "4e", 0.0299, 0.726, 0.0876], ["B", "4e", 0.2167, 0.2204, 0.52], ["B", "4e", 0.2368, 0.7314, 0.2948], ["B", "4e", 0.4842, 0.7269, 0.3993], ["Se", "4e", 0.0395, 0.1501, 0.8381], ["Se", "4e", 0.0864, 0.1153, 0.4878], ["Se", "4e", 0.1026, 0.6823, 0.4905], ["Se", "4e", 0.1323, 0.6254, 0.1951], ["Se", "4e", 0.1655, 0.6734, 0.8915], ["Se", "4e", 0.1849, 0.1131, 0.9844], ["Se", "4e", 0.2821, 0.2061, 0.6777], ["Se", "4e", 0.2976, 0.6422, 0.7144], ["Se", "4e", 0.3107, 0.1433, 0.433], ["Se", "4e", 0.3543, 0.621, 0.3706], ["Se", "4e", 0.419, 0.1545, 0.1857], ["Se", "4e", 0.4415, 0.6087, 0.8637], ["Se", "4e", 0.4552, 0.2255, 0.9426]], "relaxed_in": "r²SCAN", "starting_structure": "a measured one from the Crystallography Open Database"}, "ground_state": {"method": "r²SCAN", "program": "our DFT code", "energy_above_hull_meV_per_atom": 0, "magnetic_order": "none"}, "notes_on_the_results": {"notes": ["Charges from +1 to −1 were calculated, in a supercell of 76 atoms whose images lie 11.8 Å apart. There, at one mean-value k-point, away from Γ, VASP relaxed twelve defect structures with PBEsol, and then, with r²SCAN, the best at each charge that the defect held. A relaxation stops, often at its first step in the second functional, once it is predicted to gain under 4 meV more in the first or 8 meV in the second, and that gain is counted. One that runs out of steps may have up to 50 meV left. The size correction (after Kumagai and Oba) uses a static permittivity of 8.4 to 11.1 by axis. Of three sites it is on the one that is lowest at a charge of −1, by 0.43 and 0.72 eV in PBEsol. Its other charges were started only there, and on another site its levels may differ. Of the 13 sites that Se has, only three were calculated.", "Aligned by the mean electrostatic potential, HSE06's valence-band top lies 0.35 eV below r²SCAN's, and its conduction-band bottom 0.29 eV above r²SCAN's, whose gap is 1.61 eV with the supercell's settings. Unless it is said below, a deep level stays put while those edges move, so its depth changes by that edge's shift.", "At a charge of −1, it has 1 B at 2.12 Å and 2 Se at 2.39 to 2.48 Å, where Se had 1 B at 2.07 Å and 1 Se at 2.39 Å, and one Se atom has moved 0.8 Å towards the defect's site. At a charge of 0, with one unpaired electron and 66% of the atoms' spin on one As and one Se, it has 1 B at 2.09 Å and 1 Se at 2.34 Å, where Se had 1 B at 2.07 Å and 1 Se at 2.39 Å, and lies 0.4 Å off the site. At a charge of +1, it has 1 B at 2.10 Å and 1 Se at 2.30 Å, where Se had 1 B at 2.07 Å and 1 Se at 2.39 Å, and lies 0.6 Å off the site, and one Se atom has moved 1.1 Å off its site.", "At a charge of 0 the defect can capture an electron from the conduction-band bottom, which frees 1.52 eV. The atoms then move, by 13.6 amu^½ Å in mass-weighted distance, and give 0.62 eV to phonons, so the emission peaks at 0.90 eV. Of that relaxation, 0.16 eV is the correction for the cell's size, mostly for the ions' polarisation beyond it. The motion and its forces are only those within the cell. By the forces that set off that motion, the phonons' mean energy is 23 meV, and so the Huang–Rhys factor is 27. That makes the band 0.28 eV wide at half its height in the cold, and 0.44 eV at 300 K. The two states' parabolas cross 0.32 eV up, which is the classical barrier to capture without light. Any error in HSE06's gap passes into these energies. Stiff modes rule the phonons' mean energy, and far softer ones the atoms' motion, so that Huang–Rhys factor can't be trusted. The electron is taken from its band's edge, though by this method it first traps itself in this crystal, by 0.65 eV, which would lower the zero-phonon line by as much. In our tests in GaN, this method's emission peaks were 0.15 to 0.9 eV too low.", "With the Fermi level less than 0.17 eV below the conduction-band bottom its energy is below zero, so it would form until it had pushed the Fermi level back.", "The level (+1/0) lies inside r²SCAN's own valence band, and would leave the gap if it moved with that edge to HSE06's. Only the nearest neighbours are listed, so longer bonds may be left out."]}, "run_times": {"this_property": ["Our DFT code, r²SCAN single point (76 atoms, 6 k-points): 21 s on 16 vCPUs (AMD EPYC).", "Our DFT code, HSE06 single point with band energies (76 atoms, 2 k-points, bands at 1 k-point): 45 min on 32 vCPUs (AMD EPYC).", "Our DFT code, r²SCAN single point with band energies (76 atoms, 12 k-points, bands at 4 k-points): 39 s on 16 vCPUs (AMD EPYC).", "Our DFT code, r²SCAN DFPT Γ-point phonons, permittivity and Born charges with their ground state (76 atoms, 8 k-points, further k-points of its own for the field's response): 32 min on 16 vCPUs (AMD EPYC).", "pydefect, finite-size charge corrections, 27 runs: 2 to 3 s each on 4 vCPUs (Intel Xeon), summing to 58 s.", "Its runs, timed or not, include those on the perfect crystal, and any on an element, but not those behind its hull of competing phases."]}}